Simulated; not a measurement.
{"material": "amorphous In₇₀Zn₁₃Hf₁₀Sn₇ oxide", "family": "amorphous oxide semiconductors", "design": {"base": "In", "second": "Zn", "second_percent": 13, "third": "Sn", "third_percent": 7, "fourth": "Hf", "fourth_percent": 10}, "nominal_atomic_percent": {"Hf": 3.97, "In": 27.78, "O": 60.32, "Sn": 2.78, "Zn": 5.16}, "method": "One cell of this glass, which learned potentials quenched from the melt and DFT then relaxed. One cell's values scatter about the glass's. Springs kept the hot anions from pairing. So fast a quench leaves more disorder than a real glass has, and the composition may really crystallise or unmix. VASP then calculated the cells in r²SCAN+rVV10 at one k-point, without spin. A cell counts as relaxed if no force is over 0.15 eV/Å. A learned potential proposes how the ions follow a strain or a field, and directions in which it slides are pinned. That can leave one cell's modulus a fifth too high. The moduli are Voigt's averages, an upper bound. Neighbours are counted within 1.32 times the cation's usual distance to its three nearest anions, and their means are over the cations. The mean bond length averages each kind of bond's median. The formation energy is from the elements' crystals and molecules, whose runs had their own cutoff and k-meshes, with no correction. The electrons' responses are plain r²SCAN's. The spectrum is of independent electrons on a finer mesh, with the empty bands raised by HSE06's shift. Tauc's line is fitted where α is 30,000 to 200,000 per cm, and no gap is given where it ends well below the cells' lowest transitions. The index is at 633 nm, from ε∞ in a finite field, with that spectrum's dispersion.", "check_against_measurements": {"summary": "Against measurements on dense films and bulk glasses of oxides and oxynitrides, this method's mean error, and its root-mean-square error in a change, were: density 1% low and 5% (45 cases); Young's modulus 18% low and 21% (29 cases); index 1% high and 3% (34 cases); dielectric constant κ 3% low and 37% (76 cases); Tauc gap 13% low and 23% (31 cases, and 1 with no value). Over amorphous materials of all sorts, they were 1% high and 2% for 50 bond lengths, and 1% high and 13% for 53 coordination numbers. No formation energy or thermal conductivity was compared.", "properties": {"density": {"bar": "met", "least_change_taken_as_resolved": "12%"}, "Young's modulus": {"bar": "missed, with an error in a change of 21% (23% among films), against a bar of 11% and 64% for predicting no change", "least_change_taken_as_resolved": "26%"}, "refractive index": {"bar": "missed, with an error in a change of 4.1% among films, against a bar of 3.5% and 19% for predicting no change", "least_change_taken_as_resolved": "7%"}, "dielectric constant κ": {"bar": "missed, with an error in a change of 37% (45% among films), against a bar of 15% and 90% for predicting no change", "least_change_taken_as_resolved": "57%"}, "mean bond length": {"bar": "missed, with an error in a change of 2.7% among films, against a bar of 2% and 22% for predicting no change", "least_change_taken_as_resolved": "4%"}, "mean coordination number": {"bar": "missed, with an error in a change of 13% (15% among films), against a bar of 10% and 69% for predicting no change", "least_change_taken_as_resolved": "17%"}}}, "atoms_in_the_cell": {"Hf": 4, "In": 28, "O": 61, "Sn": 3, "Zn": 5}, "density_g_per_cm3": 7.063, "youngs_modulus_gpa": 114.727, "mean_coordination": 5.725, "mean_bond_length_angstrom": 2.138, "formation_energy_ev_per_atom": -2.001, "bulk_modulus_gpa": 101.772, "shear_modulus_gpa": 43.718, "failures": [], "structure_from_the_learned_potential": {"cubic_cell_side_angstrom": 10.974, "positions_angstrom": {"Hf": [[10.066, 4.842, 3.934], [0.045, 8.468, 7.029], [4.721, 10.802, 10.098], [9.573, 1.764, 9.348]], "In": [[4.121, 5.236, 10.925], [1.649, 4.851, 5.898], [7.56, 2.975, 3.85], [8.108, 6.622, 5.795], [0.97, 5.072, 9.217], [9.86, 2.909, 1.44], [2.147, 10.143, 5.103], [3.198, 7.495, 8.574], [2.192, 5.279, 2.55], [6.906, 3.601, 10.219], [8.339, 10.808, 5.584], [6.209, 5.632, 2.62], [9.651, 9.628, 0.335], [0.315, 7.933, 3.399], [0.81, 1.559, 6.842], [9.191, 6.069, 1.078], [5.507, 8.375, 5.625], [7.979, 8.511, 3.035], [3.76, 3.004, 8.234], [1.742, 2.438, 0.095], [5.654, 5.731, 7.91], [6.202, 1.746, 7.117], [8.952, 3.529, 6.796], [5.238, 0.205, 4.019], [10.655, 0.518, 3.247], [2.379, 10.715, 1.565], [4.895, 2.596, 1.869], [7.459, 0.627, 1.063]], "O": [[6.576, 7.031, 4.307], [2.455, 6.462, 10.279], [1.249, 9.908, 3.1], [3.43, 9.544, 9.028], [6.776, 9.775, 4.41], [3.698, 1.073, 2.801], [2.768, 3.955, 4.244], [6.602, 1.393, 2.819], [8.298, 4.599, 5.099], [4.042, 9.536, 4.683], [4.207, 6.208, 1.992], [7.764, 1.899, 5.616], [0.923, 5.914, 4.17], [7.647, 9.581, 1.199], [5.122, 4.207, 9.344], [8.916, 10.832, 9.666], [1.769, 6.093, 7.537], [10.939, 4.763, 2.013], [9.48, 9.95, 4.067], [4.08, 9.619, 0.934], [9.67, 2.525, 3.464], [5.166, 3.859, 6.82], [0.606, 1.08, 9.126], [10.614, 6.333, 10.345], [9.452, 9.682, 7.083], [9.644, 0.537, 1.398], [9.837, 6.883, 7.131], [0.85, 9.653, 0.099], [9.935, 7.999, 1.689], [1.77, 7.317, 1.923], [8.288, 2.327, 0.104], [3.046, 3.718, 1.319], [1.413, 10.479, 7.107], [2.488, 3.769, 9.682], [6.266, 9.61, 9.729], [9.411, 6.907, 4.08], [4.394, 7.064, 6.879], [8.374, 4.603, 2.454], [10.775, 3.007, 10.591], [1.15, 1.628, 1.985], [1.003, 8.428, 8.755], [1.159, 1.047, 4.805], [8.506, 8.015, 9.638], [10.097, 4.379, 8.412], [9.819, 1.669, 7.31], [5.166, 6.863, 9.764], [7.243, 7.071, 1.514], [1.021, 8.393, 5.342], [4.777, 1.507, 5.533], [6.927, 10.759, 7.149], [4.724, 1.209, 8.585], [7.075, 8.041, 7.021], [8.075, 5.322, 10.422], [5.816, 4.232, 0.935], [5.592, 1.277, 0.278], [2.192, 3.05, 6.926], [7.722, 2.592, 8.491], [5.64, 3.846, 3.597], [2.771, 0.651, 10.621], [10.786, 3.898, 5.574], [7.664, 5.396, 7.585]], "Sn": [[7.809, 9.478, 8.387], [1.601, 10.342, 9.249], [9.082, 6.126, 8.898]], "Zn": [[2.213, 2.213, 3.589], [3.639, 7.941, 1.556], [4.468, 3.4, 5.093], [6.622, 7.898, 10.778], [1.004, 7.61, 0.097]]}}, "structure_relaxed_by_dft": {"cubic_cell_side_angstrom": 10.952, "positions_angstrom": {"Hf": [[10.05, 4.824, 3.922], [0.078, 8.408, 7.039], [4.714, 10.79, 10.073], [9.569, 1.798, 9.308]], "In": [[4.123, 5.241, 10.913], [1.634, 4.869, 5.9], [7.548, 2.958, 3.818], [8.098, 6.602, 5.78], [0.943, 5.026, 9.215], [9.889, 2.888, 1.441], [2.157, 10.129, 5.1], [3.191, 7.48, 8.595], [2.191, 5.291, 2.551], [6.876, 3.562, 10.201], [8.36, 10.79, 5.59], [6.188, 5.626, 2.638], [9.63, 9.6, 0.31], [0.306, 7.937, 3.398], [0.797, 1.568, 6.813], [9.162, 6.055, 1.067], [5.498, 8.365, 5.633], [7.958, 8.502, 3.025], [3.754, 3.007, 8.209], [1.774, 2.456, 0.106], [5.643, 5.728, 7.892], [6.176, 1.713, 7.083], [8.899, 3.499, 6.768], [5.238, 0.19, 3.985], [10.637, 0.517, 3.251], [2.358, 10.696, 1.555], [4.885, 2.6, 1.862], [7.458, 0.631, 1.026]], "O": [[6.541, 7.003, 4.318], [2.437, 6.435, 10.284], [1.248, 9.897, 3.106], [3.416, 9.528, 9.022], [6.779, 9.75, 4.404], [3.685, 1.068, 2.78], [2.751, 3.968, 4.236], [6.587, 1.381, 2.782], [8.273, 4.586, 5.07], [4.042, 9.506, 4.667], [4.2, 6.208, 2.009], [7.728, 1.883, 5.583], [0.903, 5.911, 4.17], [7.627, 9.562, 1.19], [5.11, 4.206, 9.325], [8.912, 10.826, 9.627], [1.71, 6.122, 7.543], [10.95, 4.75, 2.014], [9.474, 9.915, 4.055], [4.089, 9.625, 0.94], [9.66, 2.515, 3.474], [5.157, 3.857, 6.796], [0.605, 1.11, 9.09], [10.58, 6.301, 10.319], [9.446, 9.613, 7.066], [9.632, 0.522, 1.4], [9.823, 6.834, 7.123], [0.857, 9.664, 0.119], [9.929, 7.981, 1.663], [1.772, 7.324, 1.93], [8.314, 2.332, 0.089], [3.05, 3.725, 1.327], [1.41, 10.446, 7.102], [2.503, 3.779, 9.66], [6.26, 9.602, 9.704], [9.38, 6.902, 4.051], [4.363, 7.061, 6.879], [8.386, 4.581, 2.441], [10.796, 3.032, 10.562], [1.13, 1.646, 1.982], [0.975, 8.42, 8.797], [1.166, 1.052, 4.795], [8.499, 7.994, 9.628], [10.045, 4.299, 8.414], [9.771, 1.617, 7.259], [5.146, 6.866, 9.746], [7.227, 7.054, 1.526], [1.036, 8.373, 5.338], [4.753, 1.484, 5.502], [6.908, 10.708, 7.112], [4.687, 1.189, 8.541], [7.053, 7.996, 7.03], [8.025, 5.309, 10.396], [5.816, 4.238, 0.943], [5.601, 1.329, 0.229], [2.173, 3.069, 6.916], [7.691, 2.553, 8.465], [5.626, 3.824, 3.586], [2.771, 0.666, 10.593], [10.755, 3.889, 5.581], [7.642, 5.36, 7.562]], "Sn": [[7.804, 9.453, 8.369], [1.588, 10.341, 9.231], [9.049, 6.087, 8.88]], "Zn": [[2.213, 2.224, 3.581], [3.638, 7.943, 1.563], [4.444, 3.392, 5.077], [6.611, 7.891, 10.771], [0.987, 7.599, 0.104]]}}, "run_times": ["melt and quench on the learned potential PET-MAD-S 1.6 (with VASP's single points, to correct its pressure), 6 runs (100 to 101 atoms): 2,177 to 5,749 s each on 16 vCPUs (AMD EPYC, Intel Xeon).", "r²SCAN+rVV10 relaxation in VASP, 6 runs (100 to 101 atoms): 663 to 2,669 s each on 16 vCPUs (AMD EPYC, Intel Xeon).", "r²SCAN response to a field in VASP, 4 runs (100 to 101 atoms): 1,630 to 4,273 s each on 16 vCPUs (AMD EPYC, Intel Xeon).", "r²SCAN+rVV10 force constants in VASP, 4 runs (100 to 101 atoms): 1,284 to 3,188 s each on 16 vCPUs (AMD EPYC, Intel Xeon).", "r²SCAN+rVV10 elastic constants in VASP, 6 runs (100 to 101 atoms): 3,290 to 4,744 s each on 16 vCPUs (AMD EPYC).", "HSE06 levels in VASP, 4 runs (100 to 101 atoms): 347 to 473 s each on 16 vCPUs (AMD EPYC).", "r²SCAN optical spectrum in VASP, 4 runs (100 to 101 atoms): 1,171 to 2,453 s each on 16 vCPUs (AMD EPYC, Intel Xeon)."]}